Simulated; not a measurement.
{"formula": "Ag2Mo2O7", "space_group": "P-1", "property": "relaxed structure and ground state", "method": {"name": "HSEsol", "program": "dft", "in_general": "The crystal is relaxed with density functional theory in a plane-wave PAW code, using HSEsol, a hybrid of PBEsol with a quarter of exact exchange at short range, with spin. DFT starts from a learned potential's guess (PET-MAD or PET-OMat) where that lies near the starting structure, and from the starting structure too where the guess goes far. A few collinear magnetic orders are tried wherever a moment survives, and the relaxation keeps the starting symmetry unless such an order lowers it. All this is at 0 K, for perfectly ordered crystals, without zero-point energy, spin–orbit coupling, a Hubbard U or long-range dispersion forces. Here r²SCAN relaxes each crystal first and searches its magnetic orders. HSEsol then relaxes it again on a coarser k-mesh, and its energy is corrected to the usual mesh by the change that r²SCAN shows between the two. In HSE06, where we tested it, that leaves an error of about 2 meV per atom in an insulator, and up to 20 in a metal. Where both functionals give a crystal no moments and a gap of over 0.15 eV, and r²SCAN shows that the coarser mesh displaces its structure, that is corrected in the same way.", "caveats": ["HSEsol keeps HSE06's screening length, which HSE06's authors chose partly by its agreement with 13 solids' measured band gaps, and this crystal may have been among them."]}, "values": {"volume_Å3_per_atom": 13.2, "density_g_per_cm3": 5.94, "formation_energy_eV_per_atom": -1.453, "band_gap_eV": 3.15, "least_direct_gap_eV": 3.17, "magnetic_order": "none"}, "structure": {"cell": {"a": 5.989, "b": 7.565, "c": 7.61, "alpha": 111.8, "beta": 92.94, "gamma": 111.67}, "sites": [["Ag", "2i", 0.2321, 0.2361, 0.2366], ["Ag", "2i", 0.2291, 0.7375, 0.5427], ["Mo", "2i", 0.2325, 0.7237, 0.0373], ["Mo", "2i", 0.3306, 0.3206, 0.7512], ["O", "2i", 0.0779, 0.3789, 0.8964], ["O", "2i", 0.1271, 0.7323, 0.8267], ["O", "2i", 0.1733, 0.0574, 0.67], ["O", "2i", 0.2511, 0.3844, 0.5685], ["O", "2i", 0.3568, 0.65, 0.2668], ["O", "2i", 0.3612, 0.9813, 0.2012], ["O", "2i", 0.5002, 0.3416, 0.0348]], "relaxed_in": "HSEsol", "starting_structure": "a measured one from the Crystallography Open Database", "before_relaxation": {"space_group": "P-1", "cell": {"a": 6.095, "b": 7.501, "c": 7.681, "alpha": 110.4, "beta": 93.3, "gamma": 113.5}, "sites": [["Ag", "2i", 0.2155, 0.2216, 0.2331], ["Ag", "2i", 0.2273, 0.7375, 0.5378], ["Mo", "2i", 0.2421, 0.7284, 0.0444], ["Mo", "2i", 0.3292, 0.3298, 0.7517], ["O", "2i", 0.0767, 0.3845, 0.8954], ["O", "2i", 0.1474, 0.7607, 0.8422], ["O", "2i", 0.1593, 0.0566, 0.6684], ["O", "2i", 0.2477, 0.4015, 0.5714], ["O", "2i", 0.3591, 0.6328, 0.2653], ["O", "2i", 0.3736, 0.9849, 0.2223], ["O", "2i", 0.4912, 0.3297, 0.03]]}}, "measured": ["Measured at an unlisted temperature: a = 6.095 Å, b = 7.501 Å, c = 7.681 Å, α = 110.40°, β = 93.30° and γ = 113.50° (Journal of the Chemical Society. Dalton Transactions, Inorganic Chemistry, page 1316, 1976; COD 4027813). The relaxed volume is 1.2% smaller. In the measured cell, the relaxed fractional coordinates put every atom within 0.19 Å of its measured place."], "notes_on_the_results": {"notes": ["Relaxed Ag₂Mo₂O₇: space group P-1, 22 atoms in the primitive cell, 13.20 Å³ per atom, 5.94 g/cm³", "Neighbours: Ag1 has 6 O (4 at 2.26 to 2.41 and 2 at 2.85 to 2.95 Å) [1 more O at 3.13 Å]. Ag2 has 6 O at 2.22 to 2.80 Å. Mo1 and Mo2 have 6 O (4 at 1.69 to 2.00 and 2 at 2.19 to 2.26 Å) [MoO₆ octahedron, uneven bonds, angles 72 to 107°]. O1 has 3 Mo (1 at 1.91, 1 at 2.00 and 1 at 2.20 Å). O2 has 1 Mo at 1.72 Å and 2 Ag at 2.29 and 2.30 Å. O3 has 1 Mo at 1.69 Å and 2 Ag at 2.41 and 2.95 Å. O4 has 1 Mo at 1.73 Å and 3 Ag (1 at 2.33, 1 at 2.66 and 1 at 2.80 Å). O5 has 2 Mo at 1.82 and 2.19 Å and 2 Ag at 2.22 and 2.85 Å. O6 has 1 Mo at 1.71 Å and 2 Ag at 2.26 and 2.63 Å. O7 has 3 Mo (1 at 1.89, 1 at 2.24 and 1 at 2.26 Å) and 1 Ag at 2.41 Å. The shortest Mo–Mo distance is 3.19 Å, Ag–Ag 3.34 Å and Ag–Mo 3.37 Å.", "DFT ends in this structure both from the starting structure and from a learned potential's guess. Those two relaxations were in r²SCAN, from whose result HSEsol went on.", "Formation energy: −1.453 eV per atom, from fcc Ag (space group Fm-3m), bcc Mo (space group Im-3m) and O₂ molecules.", "Magnetism: no moments.", "r²SCAN had relaxed the crystal to 13.29 Å³ per atom.", "Band gap (HSEsol): 3.15 eV, indirect, from a point near k = (−0.57, 0.17, 0.37) to a point near k = (−0.41, 0.2, 0.48). At their nearest, the two edges' k-points lie 0.25 Å⁻¹ apart. The least direct gap is 3.17 eV, at the zone-boundary point k = (0.5, 0, −0.5). On this structure r²SCAN's gap is 2.11 eV, and its least direct gap is 2.13 eV. Here k is in the reciprocal axes of the conventional cell."]}, "run_times": {"this_calculation": ["The learned potential PET-MAD, first guess at the structure, which DFT may not use (22 atoms): 15 s on 4 vCPUs (AMD EPYC).", "r²SCAN single point, 4 runs (22 atoms): from 16 s (36 k-points, spin-polarised) to 27 s (150 k-points) on 4 vCPUs, summing to 81 s.", "r²SCAN single point (22 atoms, 150 k-points): 12 s on 16 vCPUs (AMD EPYC).", "r²SCAN relaxation, 2 runs (22 atoms): 8 s (24 k-points, 8 steps) and 38 s (36 k-points, 10 steps) on 16 vCPUs.", "HSEsol relaxation (22 atoms, 3×3×3 k-mesh, 12 steps): 19 min on 16 vCPUs (Intel Xeon).", "r²SCAN single point with band energies, 3 runs (22 atoms, 36 k-points): from 5 s (bands at 15 k-points) to 12 s (bands at 155 k-points) on 16 vCPUs, summing to 26 s.", "HSEsol single point with band energies (22 atoms, 36 k-points, bands at 3 k-points): 2.2 min on 16 vCPUs (AMD EPYC).", "Together these used 6.2 vCPU-hours."]}}